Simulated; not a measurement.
{"formula": "Ti3Si", "space_group": "I4/mmm", "property": "orbital make-up of the electronic states", "method": {"name": "r²SCAN, with Löwdin's projections of the states", "program": "our DFT code", "known_error": "In our tests on 61 crystals, our DFT code and VASP agreed within 0.05 eV on a centre and 1 point on a share nine times in ten, but another choice of orbitals often changes a share by 10 to 60% of itself, and typically moves a centre by 0.1 eV, or by 0.3 for an early metal's d and 0.7 for a metal's p."}, "notes": ["Our DFT code projects the states on free atoms' orbitals, made orthogonal by Löwdin's method, and our own script averages over energy, so counts and shares are approximate.", "A shell's centre is the mean energy of the middle 80% of its filled states, over all its element's atoms, and its marks are the means around their 10% and 90% points. Its count includes its share of the bonds, so a formally empty shell has one too.", "Energies are from the Fermi level, and states are counted down to −17 eV. A shell may have gaps between its marks, so its centre is a mean and needn't be a level. Weight in a distant band can pull a mark far out, and the centre too.", "Densities of states are of both spins, and are converged to about 5%, except beside narrow peaks and in dips. Those at the Fermi level are averaged over about 0.1 eV, so beside a steep edge they take in its tail.", "The rest of the states lies in shells that aren't named, such as most elements' outer s, or in no orbital, as between the atoms. Most metals' empty p shells aren't projected on, so their neighbours' counts and shares take in part of that weight."], "values": {"filled_shells": {"Ti 3d": {"electrons_per_atom": 3.0, "centre_eV": -1.56, "lower_mark_eV": -3.9, "upper_mark_eV": -0.4}, "Si 3p": {"electrons_per_atom": 3.3, "centre_eV": -3.43, "lower_mark_eV": -4.9, "upper_mark_eV": -1.5}}, "states_at_the_fermi_level_per_eV_per_atom": 0.72, "mean_states_per_eV_per_atom_in_ranges_from_the_fermi_level": {"−1.5 to 0 eV": 0.94, "−0.3 to 0 eV": 0.54, "0 to 0.3 eV": 1.22, "0 to 1.5 eV": 1.05}, "shares_at_the_fermi_level_percent": {"Ti 3d": 87, "Si 3p": 6, "the rest": 7}, "states_at_the_fermi_level_per_eV_per_atom_of_its_element": {"Ti 3d": 0.84, "Si 3p": 0.17}}, "structure": {"cell": {"a": 3.84, "c": 8.476}, "sites": [["Ti", "2a", 0, 0, 0], ["Ti", "4d", 0, 0.5, 0.25], ["Si", "2b", 0, 0, 0.5]], "relaxed_in": "r²SCAN", "starting_structure": "a calculated one from the Open Quantum Materials Database"}, "ground_state": {"method": "r²SCAN", "program": "our DFT code", "energy_above_hull_meV_per_atom": 100, "magnetic_order": "none"}, "notes_on_the_results": {"notes": ["Within 1.5 eV of the Fermi level the density of states, per eV and atom and averaged over about 0.1 eV, is highest (1.71) at +0.45 eV. It stays above half of that from +0.03 to +0.68 eV. Within 1.5 eV of the Fermi level it is lowest (0.47) at +0.80 eV.", "The remaining notes are on the crystal's structure and ground state.", "Another structure of this formula, one from the Materials Project in space group P4_2/n, lies 91 meV per atom below the crystal."]}, "run_times": {"this_property": ["Our DFT code, r²SCAN single point with density of states (4 atoms, 10×10×10 k-mesh, 19×19×19 k-mesh for the density of states): 19 s on 4 vCPUs (Intel Xeon)."]}}